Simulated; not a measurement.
{"formula": "Ba3SrGe2O8", "space_group": "P-3m1", "property": "band gap", "method": {"name": "HSE06, without phonons or spin–orbit coupling, but for the values that name the coupling", "program": "dft"}, "values": {"band_gap_eV": 5.82, "gap_type": "direct", "valence_top_at": "Γ", "conduction_bottom_at": "Γ", "least_direct_gap_eV": 5.82, "band_gap_with_spin_orbit_eV": 5.8}, "structure": {"cell": {"a": 5.999, "c": 7.609}, "sites": [["Ba", "1a", 0, 0, 0], ["Ba", "2d", "1/3", "2/3", 0.3351], ["Sr", "1b", 0, 0, 0.5], ["Ge", "2d", "1/3", "2/3", 0.794], ["O", "2d", "1/3", "2/3", 0.0207], ["O", "6i", 0.1771, 0.8229, 0.7026]], "relaxed_in": "r²SCAN", "starting_structure": "a calculated one from the Alexandria database"}, "ground_state": {"method": "r²SCAN", "program": "dft", "energy_above_hull_meV_per_atom": 36, "band_gap_eV": 4.91, "magnetic_order": "none"}, "notes_on_the_results": {"notes": ["The gap with spin–orbit coupling is HSE06's, less the 0.02 eV that the coupling takes from the gap in r²SCAN on this structure."], "on_the_method": {"known_error": "In our tests on crystals other than halides to which it gave 4 to 6 eV, HSE06 missed 14 measured band gaps by 0.4 eV on average, nearly always too narrow, and 28 edges of absorption by as much, either way."}}, "run_times": {"this_property": ["HSE06 single point with band energies (14 atoms, 36 k-points, bands at 3 k-points): 21 s on 16 vCPUs (AMD EPYC).", "r²SCAN+SOC single point with band energies (14 atoms, 36 k-points, with a search for the band edges over many further k-points): 13 s on 16 vCPUs (AMD EPYC).", "Together these used 9.1 vCPU-minutes.", "Of these, the runs added for a study of the band edges with spin–orbit coupling (methods run: r²SCAN+SOC) used 3.5 vCPU-minutes.", "A calculation may also rest on runs that weren't added for it."]}}